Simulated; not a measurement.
{"formula": "Ba3Zn2Ge4", "space_group": "C2/m", "property": "optical response and colour of a metal", "method": {"name": "r²SCAN", "program": "dft", "known_error": "In our tests on 21 metals, its reflectance near 633 nm missed the measured one by 4 percentage points in the median, but by 19 to 28 in copper, TiN and AuAl₂, and in an earlier test by 38 in VN."}, "notes": ["The spectrum is that of independent particles, without local fields or spin–orbit coupling. The free electrons' damping isn't calculated, but taken as 0.1 eV. The transitions between bands are smeared by 0.1 eV, and their lifetimes, which would smooth peaks and dips, are left out.", "A reflectance is a flat surface's at normal incidence, and the colour is that of its mirror reflection in daylight. They and ε are means over polarisations. The film is free-standing and has that mean ε, and the sunlight is AM1.5G. The sphere is far smaller than the wavelength, and a value for a range is a mean over photon energy. The dip is the lowest clear local minimum from 390 to 750 nm, and its place is only rough.", "The lowest plasmon is taken as the first energy at which ε₁ rises through zero with an ε₂ under 2, or under 5 if that zero is sharp. The strongest peak of energy loss can lie far higher. Over 8 eV ε₁ often grazes zero, so the plasmon can be many eV wide, and another zero could have counted. Its energy hasn't been tested against measurement."], "values": {"unscreened_plasma_energy_of_free_electrons_eV": 2.0, "least_unscreened_plasma_energy_over_polarisations_eV": 1.05, "polarisation_of_plasmon_and_onset": "in the direction in which the crystal conducts best", "lowest_plasmon_eV": 11.07, "interband_onset_eV": null, "reflectance_percent": {"450 nm": 41, "550 nm": 44, "633 nm": 43, "650 nm": 43}, "permittivity_at_633_nm": {"ε1": 8.1, "ε2": 16}, "dip_in_reflectance": {"wavelength_nm": 420, "reflectance_percent": 40}, "interband_ε2": {"0.5 eV": 8.9, "0.75 eV": 14, "1 eV": 19, "1.25 eV": 14, "1.5 eV": 11, "2 eV": 16, "3 eV": 12, "5 eV": 7.4}, "colour_CIELAB": {"L*": 72, "a*": 0, "b*": 3, "C*": 3}, "sunlight_absorbed_by_an_opaque_piece_percent": 57, "daylight_through_a_10_nm_film_percent": 29, "width_of_hyperbolic_range_eV": 0.08, "absorption_of_a_small_sphere_in_water_um2_per_um3": {"400 to 700 nm": 13, "700 to 1350 nm": 5.1}, "mean_interband_ε2_from_800_to_2500_nm": 14}, "structure": {"cell": {"a": 12.518, "b": 4.378, "c": 9.037, "beta": 92.9}, "sites": [["Ba", "2a", 0, 0, 0], ["Ba", "4i", 0.3389, 0, 0.3286], ["Zn", "4i", 0.3865, 0, 0.7127], ["Ge", "4i", 0.061, 0, 0.3895], ["Ge", "4i", 0.2876, 0, 0.9451]], "relaxed_in": "r²SCAN", "starting_structure": "a calculated one from the Alexandria database"}, "ground_state": {"method": "r²SCAN", "program": "dft", "energy_above_hull_meV_per_atom": 0, "magnetic_order": "none"}, "notes_on_the_results": {"notes": ["The free electrons' plasma energy is 2.00 eV (2.6 along b, 2.1 at 29° from a and 1.0 at 32° from c). The plasmon is given for light polarised in the direction in which the crystal conducts best. That polarisation's ε₁ first rises through zero at 0.51 eV, but with an ε₂ of 13 that is too damped to count as a plasmon. The lowest zero that is sharp, or has little loss, is the plasmon at 11.07 eV.", "Up to 8 eV, the mean ε₂ of the transitions between bands has local peaks of 19 at 1.0 eV and 16 at 1.9 eV. For light polarised in the direction in which the crystal conducts best, the ε₂ of the transitions between bands is already over 1 at 0.3 eV, the lowest energy that is looked at, so no onset is given. A clear window, in which it stays under 1 just above the plasmon, is looked for only where the plasmon lies under 5 eV.", "At 633 nm, by axis, ε is 7.5 + 8.6i at 43° from a, 8.3 + 23i at 40° from c and 8.4 + 16i along b. Depending on the polarisation, the reflectance runs from 33 to 52%, a contrast of 18 points by the unrounded values.", "The absorption of a small sphere of it in water has no strong, clear peak between 0.5 and 5 eV, but rises to 68 μm² per μm³ by 5 eV. The sphere's plasmon needs ε₁ near −3.5 and a small ε₂.", "From 0.3 eV, the lowest energy that is looked at, to 0.38 eV the crystal is hyperbolic: ε₁ is negative for one polarisation and positive for another, and in both larger in size than ε₂. The loss matters least at 0.31 eV, where ε is −41 + 28i along b and 12 + 8.1i at 26° from c. Its upper end is set by the negative ε₁, and just beyond it ε is −17 + 18i along b."]}, "run_times": {"this_property": ["r²SCAN single point with independent-particle optics (9 atoms, 240 k-points, 60-point k-mesh for the optics, 139 bands, k·p interpolation between the k-points): 98 s on 4 vCPUs (AMD EPYC)."]}}